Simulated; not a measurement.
{"formula": "Na4MgIn3", "space_group": "P-4m2", "property": "optical response and colour of a metal", "method": {"name": "r²SCAN", "program": "dft", "known_error": "In our tests on 21 metals, its reflectance near 633 nm missed the measured one by 4 percentage points in the median, but by 19 to 28 in copper, TiN and AuAl₂, and in an earlier test by 38 in VN."}, "notes": ["The spectrum is that of independent particles, without local fields or spin–orbit coupling. The free electrons' damping isn't calculated, but taken as 0.1 eV. The transitions between bands are smeared by 0.1 eV, and their lifetimes, which would smooth peaks and dips, are left out.", "A reflectance is a flat surface's at normal incidence, and the colour is that of its mirror reflection in daylight. They and ε are means over polarisations. The film is free-standing and has that mean ε, and the sunlight is AM1.5G. The sphere is far smaller than the wavelength, and a value for a range is a mean over photon energy.", "The lowest plasmon is taken as the first energy at which ε₁ rises through zero with an ε₂ under 2, or under 5 if that zero is sharp. The strongest peak of energy loss can lie far higher. Over 8 eV ε₁ often grazes zero, so the plasmon can be many eV wide, and another zero could have counted. Its energy hasn't been tested against measurement."], "structure": {"cell": {"a": 5.164, "c": 7.462}, "sites": [["Na", "1a", 0, 0, 0], ["Na", "1c", 0.5, 0.5, 0.5], ["Na", "2g", 0, 0.5, 0.2572], ["Mg", "1b", 0.5, 0.5, 0], ["In", "1d", 0, 0, 0.5], ["In", "2g", 0, 0.5, 0.752]], "relaxed_in": "r²SCAN", "starting_structure": "a calculated one from the Open Quantum Materials Database"}, "values": {"unscreened_plasma_energy_of_free_electrons_eV": 3.92, "least_unscreened_plasma_energy_over_polarisations_eV": 3.79, "polarisation_of_plasmon_and_onset": "none, as they are those of the mean ε", "lowest_plasmon_eV": 10.11, "interband_onset_eV": null, "reflectance_percent": {"450 nm": 69, "550 nm": 66, "633 nm": 69, "650 nm": 69}, "permittivity_at_633_nm": {"ε1": -13, "ε2": 36}, "interband_ε2": {"0.5 eV": 24, "0.75 eV": 23, "1 eV": 16, "1.25 eV": 14, "1.5 eV": 25, "2 eV": 32, "3 eV": 10, "5 eV": 1.6}, "plasmonic_quality_−ε1/ε2_at_633_nm": 0.36, "colour_CIELAB": {"L*": 86, "a*": 2, "b*": -1, "C*": 3}, "sunlight_absorbed_by_an_opaque_piece_percent": 38, "daylight_through_a_10_nm_film_percent": 16, "width_of_hyperbolic_range_eV": 0.0, "absorption_of_a_small_sphere_in_water_um2_per_um3": {"400 to 700 nm": 12, "700 to 1350 nm": 4.4}, "mean_interband_ε2_from_800_to_2500_nm": 20}, "ground_state": {"method": "r²SCAN", "program": "dft", "energy_above_hull_meV_per_atom": 5, "magnetic_order": "none"}, "notes_on_the_results": {"notes": ["The free electrons' plasma energy is 3.92 eV (4.0 across c and 3.8 along c). The mean ε₁ first rises through zero at 1.03 eV, but with an ε₂ of 17 that is too damped to count as a plasmon. The lowest zero that is sharp, or has little loss, is the plasmon at 10.11 eV.", "Up to 8 eV, the mean ε₂ of the transitions between bands has a local peak of 47 at 1.8 eV. It is already over 1 at 0.3 eV, the lowest energy that is looked at, so no onset is given. A clear window, in which it stays under 1 just above the plasmon, is looked for only where the plasmon lies under 5 eV.", "At 633 nm, depending on the polarisation, it reflects 70% across c and 67% along c, a contrast of 3 points.", "Between 0.5 and 5 eV, a small sphere of it in water absorbs with its most prominent peak at 1.08 eV, where its cross-section for each volume is 6.2 μm² per μm³ and ε is 5.2 + 12i for the polarisation that absorbs most. By 5 eV that cross-section has risen further, to 327. The sphere's plasmon needs ε₁ near −3.5 and a small ε₂.", "From 0.98 eV to 1.05 eV, ε₁ is negative for one polarisation and positive for another. But to count as hyperbolic it has to be larger in size than ε₂ in both, and no such range is 0.05 eV wide. Within that stretch it comes nearest at 1.01 eV, where ε is −1.8 + 20i across c and 1.6 + 13i along c."]}, "run_times": {"this_property": ["r²SCAN single point with independent-particle optics (8 atoms, 294 k-points, 147-point k-mesh for the optics, 99 bands, k·p interpolation between the k-points): 67 s on 4 vCPUs (Intel Xeon)."]}}